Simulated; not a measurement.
{"formula": "RhGe2", "space_group": "I4/mcm", "property": "Bader charges", "method": {"name": "r²SCAN, with Bader's analysis of the density", "program": "our DFT code", "known_error": "In our tests on over 100 crystals, our DFT code's and VASP's mean charges of an element differed by 0.01 e in the median, and by about 0.3 e at most, in perchlorates, where our DFT code's match a calculation with all the electrons."}, "notes": ["A Bader charge is not an oxidation state: in a salt it's usually smaller, and in an alloy it also counts how the atoms share the space.", "Our own script averages the atoms' charges, and gives any maximum of the density on a bond between two like atoms of a non-metal or metalloid to those atoms.", "Electrons between the atoms, as in an electride, count as an atom's unless the density has a maximum there."], "values": {"mean_charges_e": {"Rh": -0.56, "Ge": 0.28}, "mean_basin_volumes_Å3": {"Rh": 16.3, "Ge": 15.4}}, "structure": {"cell": {"a": 5.852, "c": 5.494}, "sites": [["Rh", "4a", 0, 0, 0.25], ["Ge", "8h", 0.1531, 0.6531, 0]], "relaxed_in": "r²SCAN", "starting_structure": "a calculated one from the Alexandria database"}, "ground_state": {"method": "r²SCAN", "program": "our DFT code", "energy_above_hull_meV_per_atom": 123, "magnetic_order": "none"}, "notes_on_the_results": {"notes": ["The remaining notes are on the crystal's structure and ground state.", "Another structure of this formula, one built by analogy in space group Cmce, lies 57 meV per atom below the crystal."]}, "run_times": {"this_property": ["Our DFT code, r²SCAN single point with Bader charges (6 atoms, 864 k-points): 18 s on 4 vCPUs (Intel Xeon)."]}}